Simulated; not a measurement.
{"formula": "HfTa2Al2", "space_group": "P4/mbm", "property": "orbital make-up of the electronic states", "method": {"name": "r²SCAN, with Löwdin's projections of the states", "program": "our DFT code", "known_error": "In our tests on 61 crystals, our DFT code and VASP agreed within 0.05 eV on a centre and 1 point on a share nine times in ten, but another choice of orbitals often changes a share by 10 to 60% of itself, and typically moves a centre by 0.1 eV, or by 0.3 for an early metal's d and 0.7 for a metal's p."}, "notes": ["Our DFT code projects the states on free atoms' orbitals, made orthogonal by Löwdin's method, and our own script averages over energy, so counts and shares are approximate.", "A shell's centre is the mean energy of the middle 80% of its filled states, over all its element's atoms, and its marks are the means around their 10% and 90% points. Its count includes its share of the bonds, so a formally empty shell has one too.", "Energies are from the Fermi level, and states are counted down to −17 eV. A shell may have gaps between its marks, so its centre is a mean and needn't be a level. Weight in a distant band can pull a mark far out, and the centre too.", "Densities of states are of both spins, and are converged to about 5%, except beside narrow peaks and in dips. Those at the Fermi level are averaged over about 0.1 eV, so beside a steep edge they take in its tail.", "The rest of the states lies in shells that aren't named, such as most elements' outer s, or in no orbital, as between the atoms. Most metals' empty p shells aren't projected on, so their neighbours' counts and shares take in part of that weight.", "These states are calculated without spin–orbit coupling, which would split Hf 5d and Ta 5d."], "values": {"filled_shells": {"Hf 5d": {"electrons_per_atom": 3.0, "centre_eV": -1.64, "lower_mark_eV": -4.5, "upper_mark_eV": -0.4}, "Ta 5d": {"electrons_per_atom": 4.2, "centre_eV": -1.69, "lower_mark_eV": -4.5, "upper_mark_eV": -0.4}, "Al 3p": {"electrons_per_atom": 2.3, "centre_eV": -2.78, "lower_mark_eV": -6.2, "upper_mark_eV": -1.0}}, "states_at_the_fermi_level_per_eV_per_atom": 0.48, "mean_states_per_eV_per_atom_in_ranges_from_the_fermi_level": {"−1.5 to 0 eV": 1.0, "−0.3 to 0 eV": 0.62, "0 to 0.3 eV": 0.42, "0 to 1.5 eV": 0.35}, "shares_at_the_fermi_level_percent": {"Ta 5d": 62, "Hf 5d": 23, "Al 3p": 7, "the rest": 8}, "states_at_the_fermi_level_per_eV_per_atom_of_its_element": {"Hf 5d": 0.56, "Ta 5d": 0.74, "Al 3p": 0.083}}, "structure": {"cell": {"a": 7.168, "c": 3.427}, "sites": [["Hf", "2a", 0, 0, 0], ["Ta", "4h", 0.1736, 0.6736, 0.5], ["Al", "4g", 0.3767, 0.8767, 0]], "relaxed_in": "r²SCAN", "starting_structure": "a calculated one from the Alexandria database"}, "ground_state": {"method": "r²SCAN", "program": "our DFT code", "energy_above_hull_meV_per_atom": 76, "magnetic_order": "none"}, "notes_on_the_results": {"notes": ["Within 1.5 eV of the Fermi level the density of states, per eV and atom and averaged over about 0.1 eV, is highest (1.35) at −1.20 eV. It stays above half of that from −2.28 to −0.18 eV, which reaches beyond those 1.5 eV. Within 1.5 eV of the Fermi level it is lowest (0.30) at +0.70 eV."]}, "run_times": {"this_property": ["Our DFT code, r²SCAN single point with density of states (10 atoms, 250 k-points, 1,539-point k-mesh for the density of states): 13 s on 16 vCPUs (AMD EPYC)."]}}